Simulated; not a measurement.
{"formula": "YMgO", "space_group": "Cmce", "property": "Bader charges", "method": {"name": "r²SCAN, with Bader's analysis of the density", "program": "our DFT code", "known_error": "In our tests on over 100 crystals, our DFT code's and VASP's mean charges of an element differed by 0.01 e in the median, and by about 0.3 e at most, in perchlorates, where our DFT code's match a calculation with all the electrons."}, "notes": ["A Bader charge is not an oxidation state: in a salt it's usually smaller, and in an alloy it also counts how the atoms share the space.", "Our own script averages the atoms' charges, and gives any maximum of the density on a bond between two like atoms of a non-metal or metalloid to those atoms.", "Electrons between the atoms, as in an electride, count as an atom's unless the density has a maximum there."], "caution": "The crystal's structure or ground state is in some doubt; see the notes after the results.", "values": {"mean_charges_e": {"Y": 1.97, "Mg": -0.5, "O": -1.48}, "mean_basin_volumes_Å3": {"Y": 16.4, "Mg": 31.2, "O": 15.5}}, "structure": {"cell": {"a": 15.836, "b": 5.633, "c": 5.65}, "sites": [["Y", "8d", 0.185, 0, 0], ["Mg", "8f", 0, 0.1838, 0.3257], ["O", "8e", 0.25, 0.2496, 0.25]], "relaxed_in": "r²SCAN", "starting_structure": "a calculated one from the Alexandria database"}, "ground_state": {"method": "r²SCAN", "program": "our DFT code", "energy_above_hull_meV_per_atom": 66, "magnetic_order": "none"}, "notes_on_the_results": {"notes": ["The remaining notes are on the crystal's structure and ground state.", "The ground state's bands, in r²SCAN, touch or overlap only slightly, and that functional can close a real gap."]}, "run_times": {"this_property": ["Our DFT code, r²SCAN single point with Bader charges (12 atoms, 420 k-points): 10 s on 16 vCPUs (AMD EPYC)."]}}